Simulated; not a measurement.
{"formula": "CsRbGeTeS2", "space_group": "C2/m", "property": "Bader charges", "method": {"name": "r²SCAN+rVV10, with Bader's analysis of the density", "program": "our DFT code", "known_error": "In our tests on over 100 crystals, our DFT code's and VASP's mean charges of an element differed by 0.01 e in the median, and by about 0.3 e at most, in perchlorates, where our DFT code's match a calculation with all the electrons."}, "notes": ["Sites are numbered by element in the order of the structure's list, and are given only where an element's atoms differ by 0.05 e or more.", "A Bader charge is not an oxidation state: in a salt it's usually smaller, and in an alloy it also counts how the atoms share the space.", "Our own script averages the atoms' charges, and gives any maximum of the density on a bond between two like atoms of a non-metal or metalloid to those atoms.", "The values leave out spin–orbit coupling.", "The remaining notes are on the crystal's structure and ground state.", "The gap in r²SCAN+rVV10 is typically 20 to 30% too narrow, by our tests."], "values": {"mean_charges_e": {"Cs": 0.8, "Rb": 0.82, "Ge": 1.15, "Te": -0.79, "S": -0.99}, "charges_of_unlike_sites_e": {"S1": -0.95, "S2": -1.04}, "mean_basin_volumes_Å3": {"Cs": 41.7, "Rb": 29.7, "Ge": 15.4, "Te": 54.3, "S": 38.1}}, "structure": {"cell": {"a": 14.604, "b": 7.371, "c": 10.35, "beta": 128.61}, "sites": [["Cs", "4i", 0.1828, 0, 0.7976], ["Rb", "4i", 0.4072, 0, 0.6639], ["Ge", "4i", 0.1163, 0, 0.1851], ["Te", "4i", 0.3158, 0, 0.2562], ["S", "4g", 0, 0.2283, 0], ["S", "4i", 0.1155, 0, 0.3926]], "relaxed_in": "r²SCAN+rVV10", "starting_structure": "a calculated one from the Open Quantum Materials Database"}, "ground_state": {"method": "r²SCAN+rVV10", "program": "our DFT code", "energy_above_hull_meV_per_atom": 34, "magnetic_order": "none"}, "run_times": {"this_property": ["Our DFT code, r²SCAN+rVV10 single point with Bader charges (12 atoms, 96 k-points): 16 s on 16 vCPUs (Intel Xeon)."]}}